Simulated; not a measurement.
{"formula": "HfPdCu", "space_group": "P4/nmm", "property": "optical response and colour of a metal", "method": {"name": "r²SCAN", "program": "dft", "known_error": "In our tests on 21 metals, its reflectance near 633 nm missed the measured one by 4 percentage points in the median, but by 19 to 28 in copper, TiN and AuAl₂, and in an earlier test by 38 in VN."}, "notes": ["The spectrum is that of independent particles, without local fields or spin–orbit coupling. The free electrons' damping isn't calculated, but taken as 0.1 eV. The transitions between bands are smeared by 0.1 eV, and their lifetimes, which would smooth peaks and dips, are left out.", "A reflectance is a flat surface's at normal incidence, and the colour is that of its mirror reflection in daylight. They and ε are means over polarisations. The film is free-standing and has that mean ε, and the sunlight is AM1.5G. The sphere is far smaller than the wavelength, and a value for a range is a mean over photon energy. The dip is the lowest clear local minimum from 390 to 750 nm, and its place is only rough.", "r²SCAN puts the filled d bands of Cu too high, so any transitions from them begin too low, in a true metal by some tenths of an eV.", "The lowest plasmon is taken as the first energy at which ε₁ rises through zero with an ε₂ under 2, or under 5 if that zero is sharp. The strongest peak of energy loss can lie far higher. Over 8 eV ε₁ often grazes zero, so the plasmon can be many eV wide, and another zero could have counted. Its energy hasn't been tested against measurement."], "values": {"unscreened_plasma_energy_of_free_electrons_eV": 4.25, "least_unscreened_plasma_energy_over_polarisations_eV": 3.64, "polarisation_of_plasmon_and_onset": "across c", "lowest_plasmon_eV": 11.68, "interband_onset_eV": null, "reflectance_percent": {"450 nm": 47, "550 nm": 43, "633 nm": 44, "650 nm": 44}, "permittivity_at_633_nm": {"ε1": 9.8, "ε2": 15}, "dip_in_reflectance": {"wavelength_nm": 740, "reflectance_percent": 41}, "interband_ε2": {"0.5 eV": 29, "0.75 eV": 18, "1 eV": 13, "1.25 eV": 15, "1.5 eV": 13, "2 eV": 15, "3 eV": 14, "5 eV": 12}, "colour_CIELAB": {"L*": 72, "a*": 2, "b*": -3, "C*": 4}, "sunlight_absorbed_by_an_opaque_piece_percent": 52, "daylight_through_a_10_nm_film_percent": 28, "width_of_hyperbolic_range_eV": 0.0, "absorption_of_a_small_sphere_in_water_um2_per_um3": {"400 to 700 nm": 11, "700 to 1350 nm": 6.9}, "mean_interband_ε2_from_800_to_2500_nm": 17}, "structure": {"origin_choice": 2, "cell": {"a": 3.392, "c": 8.335}, "sites": [["Hf", "2c", 0.25, 0.25, 0.2481], ["Pd", "2c", 0.25, 0.25, 0.5968], ["Cu", "2c", 0.25, 0.25, 0.9269]], "relaxed_in": "r²SCAN", "starting_structure": "a calculated one from the Open Quantum Materials Database"}, "ground_state": {"method": "r²SCAN", "program": "dft", "energy_above_hull_meV_per_atom": 22, "magnetic_order": "none"}, "notes_on_the_results": {"notes": ["The free electrons' plasma energy is 4.25 eV (4.5 across c and 3.6 along c). The plasmon is given for light polarised across c, where the crystal conducts best. That polarisation's ε₁ first rises through zero at 1.32 eV, but with an ε₂ of 16 that is too damped to count as a plasmon. The lowest zero that is sharp, or has little loss, is the plasmon at 11.68 eV.", "Up to 8 eV, the mean ε₂ of the transitions between bands has local peaks of 33 at 0.6 eV and 18 at 2.6 eV. For light polarised across c, the ε₂ of the transitions between bands is already over 1 at 0.3 eV, the lowest energy that is looked at, so no onset is given. A clear window, in which it stays under 1 just above the plasmon, is looked for only where the plasmon lies under 5 eV.", "At 633 nm, depending on the polarisation, it reflects 43% across c and 47% along c, a contrast of 4 points.", "The absorption of a small sphere of it in water has no strong, clear peak between 0.5 and 5 eV, but rises to 42 μm² per μm³ by 5 eV. The sphere's plasmon needs ε₁ near −3.5 and a small ε₂.", "From 4.53 eV to 5.15 eV, ε₁ is negative for one polarisation and positive for another, and that is the widest of several such stretches. But to count as hyperbolic it has to be larger in size than ε₂ in both, and no such range is 0.05 eV wide. Within that stretch it comes nearest at 4.84 eV, where ε is −1.3 + 12i across c and 1.1 + 12i along c.", "The remaining notes are on the crystal's structure and ground state.", "The crystal lies 22 meV per atom above another structure of this formula, one from Alexandria in space group I4mm."]}, "run_times": {"this_property": ["r²SCAN single point with independent-particle optics (6 atoms, 600 k-points, 300-point k-mesh for the optics, 114 bands, k·p interpolation between the k-points): 99 s on 4 vCPUs (Intel Xeon)."]}}